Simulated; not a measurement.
{"formula": "Sr2Pd3AgIn4", "space_group": "P-4m2", "property": "electric field gradients and quadrupole couplings", "method": {"name": "r²SCAN", "program": "our DFT code", "known_error": "In our tests on 74 crystals, 83 quadrupole couplings of various elements lay typically 10% from the measured ones, and within 25% four times in five, though small ones can be far off."}, "notes": ["The gradients are for atoms at rest. Vzz is the tensor's principal value of largest size. A coupling is the size of eQVzz/h, for the isotope's tabulated quadrupole moment Q (Stone, IAEA, INDC(NDS)-0833, 2021). A site's number counts its element's sites in the structure's order.", "Spin–orbit coupling is left out, which can move the gradients at and beside In. In our tests it moved some heavy elements' by next to nothing, and Bi's in Bi₂Se₃ by over half."], "caution": "Some of these results are doubtful; see the notes after them.", "values": {"sites": {"Sr": {"Vzz_1e21_V_per_m2": -0.49, "asymmetry": 0.61, "isotope": "87Sr", "quadrupole_coupling_size_MHz": 3.6, "highest_NQR_line_MHz": 0.582}, "Pd1": {"Vzz_1e21_V_per_m2": 6.39, "asymmetry": 0.0, "isotope": "105Pd", "quadrupole_coupling_size_MHz": 102, "highest_NQR_line_MHz": 30.6}, "Pd2": {"Vzz_1e21_V_per_m2": -0.74, "asymmetry": 0.41, "isotope": "105Pd", "quadrupole_coupling_size_MHz": 11.9, "highest_NQR_line_MHz": 3.45}, "Ag": {"Vzz_1e21_V_per_m2": 8.44, "asymmetry": 0.0}, "In1": {"Vzz_1e21_V_per_m2": 5.26, "asymmetry": 0.0, "Vzz_axis": "along c", "isotope": "115In", "quadrupole_coupling_size_MHz": 98.2, "highest_NQR_line_MHz": 16.4}, "In2": {"Vzz_1e21_V_per_m2": 4.99, "asymmetry": 0.0, "Vzz_axis": "along c", "isotope": "115In", "quadrupole_coupling_size_MHz": 93.2, "highest_NQR_line_MHz": 15.5}, "In3": {"Vzz_1e21_V_per_m2": -3.35, "asymmetry": 0.81, "Vzz_axis": "along c (towards a neighbouring Pd)", "isotope": "115In", "quadrupole_coupling_size_MHz": 62.5, "highest_NQR_line_MHz": 9.84}}}, "structure": {"cell": {"a": 4.82, "c": 10.315}, "sites": [["Sr", "2g", 0, 0.5, 0.2408], ["Pd", "1a", 0, 0, 0], ["Pd", "2g", 0, 0.5, 0.6207], ["Ag", "1b", 0.5, 0.5, 0], ["In", "1c", 0.5, 0.5, 0.5], ["In", "1d", 0, 0, 0.5], ["In", "2g", 0, 0.5, 0.8761]], "relaxed_in": "r²SCAN", "starting_structure": "a calculated one from the Alexandria database"}, "ground_state": {"method": "r²SCAN", "program": "our DFT code", "energy_above_hull_meV_per_atom": 38, "magnetic_order": "none"}, "notes_on_the_results": {"notes": ["By Löwdin's projections, In1's p orbital along the axis of Vzz holds 0.69 electrons, and the two across it 0.69 each on average; In2's p orbital along the axis of Vzz holds 0.68 electrons, and the two across it 0.69 each on average; In3's p orbital along the axis of Vzz holds 0.75 electrons, and the two across it 0.76 each on average. These counts move charge from anions to cations, so they compare only between sites with like neighbours, and to about 0.03 electron. In our tests an imbalance of under 0.2 electron followed the gradient poorly.", "The gradient at Pd1 and Pd2 is what is left of large parts that cancel. In our repeats of gradients over 0.3 × 10²¹ V/m² that passed our other checks, our DFT code's and VASP's sizes differed by over a quarter at 3 of 36 sites of Pd and 12 of 55 of Pt.", "At Sr, Pd1, Pd2 and Ag, a coarser mesh of k-points may change the gradient by up to a quarter, or by 0.04 × 10²¹ V/m² where it is small.", "Where the asymmetry is near 1, Vzz's sign and axis say little."]}, "run_times": {"this_property": ["Our DFT code, r²SCAN single point with electric field gradients, 2 runs (10 atoms): 19 s (784 k-points) and 29 s (1,620 k-points) on 16 vCPUs (AMD EPYC).", "Our DFT code, r²SCAN single point (10 atoms, 384 k-points): 45 s on 4 vCPUs (AMD EPYC).", "Together these used 16 vCPU-minutes."]}}